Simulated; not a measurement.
{"formula": "Tm2MgGe2", "space_group": "P4/mbm", "property": "Bader charges", "method": {"name": "r²SCAN, with Bader's analysis of the density", "program": "our DFT code", "known_error": "In our tests on ten compounds of lanthanides with 4f in the core, our DFT code's charge on the lanthanide was 0.03 to 0.08 e higher than VASP's, and no other element's differed by more."}, "notes": ["A Bader charge is not an oxidation state: in a salt it's usually smaller, and in an alloy it also counts how the atoms share the space.", "Our own script averages the atoms' charges, and gives any maximum of the density on a bond between two like atoms of a non-metal or metalloid to those atoms.", "Electrons between the atoms, as in an electride, count as an atom's unless the density has a maximum there.", "The remaining notes are on the crystal's structure and ground state.", "Tm is calculated as trivalent, with its 4f electrons held in the core, so their moment and levels are left out. Its PAW file is pslibrary's, regenerated with an added f projector that was set by agreement with VASP."], "values": {"mean_charges_e": {"Tm": 1.43, "Mg": 1.08, "Ge": -1.96}, "mean_basin_volumes_Å3": {"Tm": 17.5, "Mg": 11.3, "Ge": 30.1}}, "structure": {"cell": {"a": 7.152, "c": 4.169}, "sites": [["Tm", "4g", 0.1774, 0.6774, 0], ["Mg", "2b", 0, 0, 0.5], ["Ge", "4h", 0.376, 0.876, 0.5]], "relaxed_in": "r²SCAN", "starting_structure": "a calculated one from the Materials Project"}, "ground_state": {"method": "r²SCAN", "program": "our DFT code", "energy_above_hull_meV_per_atom": 0, "magnetic_order_without_4f_moments": "none"}, "run_times": {"this_property": ["Our DFT code, r²SCAN single point with Bader charges (10 atoms, 400 k-points): 23 s on 4 vCPUs (AMD EPYC)."]}}